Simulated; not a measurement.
{"formula": "KTlBa2F8", "space_group": "P2/m", "property": "orbital make-up of the electronic states", "method": {"name": "r²SCAN, with Löwdin's projections of the states", "program": "our DFT code", "known_error": "In our tests on 61 crystals, our DFT code and VASP agreed within 0.05 eV on a centre and 1 point on a share nine times in ten, but another choice of orbitals often changes a share by 10 to 60% of itself, and typically moves a centre by 0.1 eV, or by 0.3 for an early metal's d and 0.7 for a metal's p."}, "notes": ["Our DFT code projects the states on free atoms' orbitals, made orthogonal by Löwdin's method, and our own script averages over energy, so counts and shares are approximate.", "A shell's centre is the mean energy of the middle 80% of its filled states, over all its element's atoms, and its marks are the means around their 10% and 90% points. Its count includes its share of the bonds, so a formally empty shell has one too.", "What a shell has below the lowest energy that is counted, as in the 2s bands of N, O and F, is left out, so its count can be short.", "Energies are from the valence-band top, and states are counted down to −12 eV, or −17 for K 3p, Tl 6s and Ba 5p. A shell may have gaps between its marks, so its centre is a mean and needn't be a level. Weight in a distant band can pull a mark far out, and the centre too.", "The shares of the highest filled and the lowest empty state are means over any states that are degenerate with them. Those within 0.3 eV can differ, since a flatter band nearby can outweigh that state.", "The rest of the states lies in shells that aren't named, such as most elements' outer s, or in no orbital, as between the atoms. Most metals' empty p shells aren't projected on, so their neighbours' counts and shares take in part of that weight.", "The empty d shell of Ba is projected on for the shares, and not for the counts.", "The d shell of Ba is wide enough to take in part of the neighbours' states, so its weight in the filled states can be too high.", "These states are calculated without spin–orbit coupling, which would split Ba 5p and Tl 6p.", "The remaining notes are on the crystal's structure and ground state.", "The gap of a halide in r²SCAN is typically 25 to 35% too narrow, by our tests."], "values": {"filled_shells": {"K 3p": {"electrons_per_atom": 6.0, "centre_eV": -9.55, "lower_mark_eV": -9.6, "upper_mark_eV": -9.4}, "Tl 6s": {"electrons_per_atom": 0.7, "centre_eV": -4.79, "lower_mark_eV": -5.0, "upper_mark_eV": -4.5}, "Tl 6p": {"electrons_per_atom": 0.5, "centre_eV": -2.85, "lower_mark_eV": -3.6, "upper_mark_eV": -2.2}, "Ba 5p": {"electrons_per_atom": 5.9, "centre_eV": -8.69, "lower_mark_eV": -9.0, "upper_mark_eV": -7.2}, "F 2p": {"electrons_per_atom": 5.7, "centre_eV": -1.45, "lower_mark_eV": -3.2, "upper_mark_eV": -0.5}}, "shares_within_0.3_eV_of_the_valence_band_top_percent": {"F 2p": 97, "Ba 5d": 1, "the rest": 2}, "shares_within_0.3_eV_of_the_conduction_band_bottom_percent": {"Tl 6s": 49, "F 2p": 29, "Ba 5d": 2, "the rest": 19}, "shares_of_the_highest_filled_state_percent": {"F 2p": 98, "the rest": 1}, "shares_of_the_lowest_empty_state_percent": {"Tl 6s": 46, "F 2p": 26, "Ba 5d": 2, "the rest": 26}}, "structure": {"cell": {"a": 4.333, "b": 8.449, "c": 5.938, "beta": 94.72}, "sites": [["K", "1a", 0, 0, 0], ["Tl", "1b", 0, 0.5, 0], ["Ba", "2l", 0.5, 0.2494, 0.5], ["F", "2m", 0.4791, 0, 0.7386], ["F", "2n", 0.4466, 0.5, 0.2135], ["F", "4o", 0.0337, 0.2981, 0.7653]], "relaxed_in": "r²SCAN", "starting_structure": "a calculated one from the Alexandria database"}, "ground_state": {"method": "r²SCAN", "program": "our DFT code", "energy_above_hull_meV_per_atom": 57, "magnetic_order": "none"}, "notes_on_the_results": {"notes": ["The highest energy at which K 3p holds most of the states is −9.40 eV, and the next band begins 0.10 eV above that. The highest energy at which Ba 5p holds most of the states is −8.40 eV, and the next band begins 3.35 eV above that."]}, "run_times": {"this_property": ["Our DFT code, r²SCAN single point with density of states, 2 runs (12 atoms, 90 k-points, 910-point k-mesh for the density of states): 31 to 39 s each on 16 vCPUs (Intel Xeon).", "Of these, the runs added for the analysis of the shells (methods run: r²SCAN) used 10 vCPU-minutes.", "Of these, the runs added for the analysis of the band edges (methods run: r²SCAN) used 8.3 vCPU-minutes.", "A calculation may also rest on runs that weren't added for it."]}}